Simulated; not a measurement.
{"formula": "BaTi4O9", "space_group": "Pmmn", "property": "point defect", "of": {"defect": "K on Ba's site"}, "method": {"name": "HSE06 supercell at one k-point, with the atoms relaxed from where r²SCAN left them after a search in PBEsol, and corrected for its size, with r²SCAN's changes of energy in a larger supercell of 224 atoms", "program": "VASP 6.6.1, with our DFT code for the band gap and the permittivities, and pydefect 0.10.1 for the correction", "known_error": "Only two deep acceptors' levels were checked, which were 0.06 and 0.13 eV deeper than measured; those tests had no larger supercell and no relaxation in the hybrid."}, "notes": ["Charges from +3 to −1 were calculated, in a supercell of 112 atoms whose images lie 9.9 Å apart. There, at one mean-value k-point, away from Γ, VASP relaxed 27 defect structures with PBEsol, and then, with r²SCAN, the best at each charge that the defect held. A relaxation stops, often at its first step in the second functional, once it is predicted to gain under 4 meV more in the first or 8 meV in the second, and that gain is counted. One that runs out of steps may have up to 50 meV left. The size correction (after Kumagai and Oba) uses a static permittivity of 37 to 57 by axis.", "Only the nearest neighbours are listed, so longer bonds may be left out.", "In such a compound of Ti, HSE06's gap may be too wide as well as too narrow, and the levels' depths err with it.", "The remaining notes are on the crystal's structure and ground state.", "In a wide-gap oxide of Ti, V, Nb, Ta, Mo or W, the gap in r²SCAN is typically 0 to 15% below the measured edge of absorption, by our tests."], "caution": "Some of these results are doubtful; see the notes after them.", "structure": {"origin_choice": 2, "cell": {"a": 3.786, "b": 14.571, "c": 6.323}, "sites": [["Ba", "2a", 0.25, 0.25, 0.2118], ["Ti", "4e", 0.25, 0.538, 0.695], ["Ti", "4e", 0.25, 0.6284, 0.248], ["O", "2b", 0.25, 0.75, 0.1604], ["O", "4e", 0.25, 0.0104, 0.3485], ["O", "4e", 0.25, 0.0994, 0.7593], ["O", "4e", 0.25, 0.5956, 0.938], ["O", "4e", 0.25, 0.6511, 0.5431]], "relaxed_in": "r²SCAN", "starting_structure": "a calculated one from the Materials Project"}, "values": {"host_band_gap_eV": 4.46, "stable_charges": null, "transition_levels": [{"charges": "+2/-1", "above_valence_band_eV": null, "below_conduction_band_eV": null}]}, "ground_state": {"method": "r²SCAN", "program": "our DFT code", "energy_above_hull_meV_per_atom": 9, "magnetic_order": "none"}, "notes_on_the_results": {"notes": ["VASP then relaxed the perfect cell and five of the defect's structures in HSE06, on the same lattice. The perfect cell's atoms moved by up to 0.03 Å, which gained 0.11 eV, and the defect's structures were given the same moves beforehand. The valence-band top is the perfect cell's highest level, moved by r²SCAN's step from its k-point to the true top. The gap of 4.46 eV is HSE06's by our DFT code on r²SCAN's structure, plus the 0.03 eV by which relaxing widened it at the cell's k-point.", "The study in r²SCAN has these doubts. The closed shell at a charge of +1 came out unstable beside a stable open one, from whose structure it wasn't started. So a lower form or spin of it may have been missed, and its energy and levels aren't settled. The hybrid started only from its structures, so a level beside a charge of +1 isn't settled here either.", "With r²SCAN, VASP also relaxed the states that are stable or nearly so in a larger supercell, of 224 atoms whose images lie 14.7 Å apart, and corrected them likewise. That changed their energies by +0.13 eV at +2, 0.00 eV at +1, +0.03 eV at 0 and 0.00 eV at −1. HSE06 wasn't run in that cell, and its energies at those charges are given the same changes.", "As the Fermi level rises through the gap, the defect's charge seems to go from +2 to −1. (+2/−1) isn't settled, and came out 1.25 eV above the valence-band top and 3.21 eV below the conduction-band bottom. It takes more than one electron at once (negative U), and there the charge +1 lies 0.22 eV higher and 0 lies 0.43 eV higher.", "Counting from the valence-band top, the study from r²SCAN's energies, in HSE06's gap of 4.43 eV on r²SCAN's structure, has (+2/−1) at 1.10 eV. Not all of that study's levels are settled.", "At a charge of −1, it has 10 O at 2.88 to 3.16 Å, where Ba had 10 O at 2.84 to 3.08 Å. At a charge of +2, with one unpaired electron and 93% of the atoms' spin on two O, it has 12 O at 2.84 to 3.42 Å, where Ba had 10 O at 2.84 to 3.08 Å, and 2 O atoms have moved 0.8 Å off their sites, and two O have formed a bond of 1.32 Å.", "At a charge of +1 it can rearrange, but the best such structure that was found misses being stable by 0.22 eV where it comes nearest: it has 10 O at 2.69 to 3.21 Å, where Ba had 10 O at 2.84 to 3.08 Å, and one O atom has moved 0.7 Å off its site, and two O have formed a bond of 1.47 Å.", "The defect's own relaxation in HSE06 gained 0.27 eV at +3, 0.10 eV at +2, 0.05 eV at +1, 0.04 eV at 0 and 0.03 eV at −1.", "The following capture's numbers are only for information, and aren't settled, since one of its two states isn't counted as stable. At a charge of 0 the defect can capture an electron from the conduction-band bottom, which frees 3.64 eV. The atoms then move, by 2.7 amu^½ Å in mass-weighted distance, and give 1.27 eV to phonons, so the emission peaks at 2.37 eV. Of that relaxation, 0.21 eV is the correction for the cell's size, mostly for the ions' polarisation beyond it. The motion and its forces are only those within the cell. By the forces that set off that motion, the phonons' mean energy is 65 meV, and so the Huang–Rhys factor is 20. That makes the band 0.68 eV wide at half its height in the cold, and 0.73 eV at 300 K. The two states' parabolas cross 1.1 eV up, which is the classical barrier to capture without light. Any error in HSE06's gap passes into these energies. This capture is at the level (0/−1), 0.82 eV above the valence-band top and 3.64 eV below the conduction-band bottom. That isn't among the levels above, since the state at a charge of 0 misses being stable by 0.43 eV where it comes nearest. In that state, with one unpaired electron and 68% of the atoms' spin on one O, it has 10 O at 2.83 to 3.33 Å, where Ba had 10 O at 2.84 to 3.08 Å."]}, "run_times": {"this_property": ["Our DFT code, r²SCAN single point (28 atoms, 24 k-points): 21 s on 4 vCPUs (AMD EPYC).", "Our DFT code, HSE06 single point with band energies (28 atoms, 18 k-points, bands at 8 k-points): 3.5 min on 16 vCPUs (AMD EPYC).", "Our DFT code, r²SCAN single point with band energies (28 atoms, 64 k-points, bands at 4 k-points): 36 s on 4 vCPUs (AMD EPYC).", "Our DFT code, r²SCAN DFPT Γ-point phonons, permittivity and Born charges with their ground state (28 atoms, 24 k-points, further k-points of its own for the field's response): 1.8 min on 16 vCPUs (Intel Xeon).", "pydefect, finite-size charge corrections, 43 runs: 2 to 5 s each on 4 vCPUs, summing to 2.1 min.", "Its runs, timed or not, include those on the perfect crystal, and the semilocal search for the defect's structures."]}}